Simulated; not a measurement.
{"film": "amorphous In–Sc oxide (In:Sc = 5:1)", "defect": "one added H", "series": "Added H atoms in amorphous In–Sc oxide (In:Sc = 5:1), from site to site", "method": "Plane-wave PAW DFT in our DFT code, at the one k-point (¼, ¼, ¼) and at the film's own fixed lattice. r²SCAN found the structures, with the middle of a smooth cutoff at 330 eV in the searches and then at 540 eV. HSE06, DD-PBE0 and HISS are single points at those structures, at 510 eV. DD-PBE0 has 1/ε∞ = 0.246 of exact exchange, by the film's calculated ε∞, and HISS is a double range-separated hybrid. An even number of electrons was relaxed without spin, and then tested for a lower magnetic state in r²SCAN, but in the hybrids only at saddles with a narrow gap. \"HSE06, relaxed\" is no single point, but has each structure converged again in HSE06. At each charge DFT relaxed starting structures about the site, and for a full shell that stayed there a learned potential proposed more. The lowest form at the site was taken, which needn't be the lowest in the cell. Where hops were searched, it then settled, step by step, into any lower minimum that it reaches with its electrons kept, either over less than 0.2 eV or, if that minimum is no hop away, by a way no higher than its lowest hop. Values are for the settled form unless they say otherwise. H was searched throughout one sphere, of radius 3.5 Å about an O, so its forms lie at different places. At +1 it's a hydroxyl. At −1 it was searched as H⁻ on metal, and separately as a hydroxyl beside two electrons that metals trap within 4.2 Å of the H, and a level takes the lower of those in each method unless it says otherwise. That second search mostly began by drawing two metals together as the O between them made way, or by making room for a lone pair on any Sn, Sb or Ge. It had no learned potential, hops or settling, so how fast its form arises is unknown, and charge 0 wasn't started from it. A hop moves an O or H by over 1.5 Å to another site, or changes what an H is bonded to. It keeps any trapped electrons at every minimum and saddle on its way, and in r²SCAN has a barrier back of at least 0.15 eV. Its barrier is r²SCAN's highest saddle over the start, with no zero-point energy or correction for images. Where it has several, those within 0.1 eV of that one were tested too, and some lower ones, as where its prefactor is large. Its rate adds the waiting time over any of them that lengthens the wait by a quarter or more in some method. An untested one may still be the slowest. A rate is along that one way, and counts no time in any minimum but the start. A hop's end may fall further. A single hop may be undone, so these aren't the activation energies of diffusion. Climbing-image nudged elastic bands (NEBs) ran towards the likeliest neighbouring minima. A saddle was sought at each hump, and any that converged was relaxed down both sides, until saddles, or NEBs with no hump, joined the two ends, or a few rounds had run. The lowest hops found are given, with each sort of end in turn. Rates are from harmonic transition-state theory with quantum modes and no thermal expansion, times Skodje and Truhlar's tunnelling factor for a parabolic barrier. A prefactor is one saddle's rate divided by exp(−barrier/kT), so it includes the zero-point energy, which the barrier leaves out. Every method's rate has r²SCAN's prefactor, in which any other mode within 15 cm⁻¹ of zero counts as 15. The modes are the whole cell's, at the lower cutoff. Structures and charges are r²SCAN's. A metal counts as bonded to O and to H within 2.65 and 2.45 Å for In and 2.7 and 2.5 Å for Sc. A bond to O is broken or made if it passes that by 0.15 Å on both sides. Coordinates are in Å from the O, the vacant site, the H or the middle of two H.", "film's_making": "The film is modelled by 6 cubic and periodic cells of 150 atoms, with no surface and no hydrogen of their own. They're fully oxidised (In at +3, Sc at +3), so no cation dopes them, and they have no carriers. A learned potential cooled each from a melt, at 30 K/ps from 1,900 to 700 K, at no pressure. Its cations began mixed at random, and cells so small can't show whether they would separate. 2 more of this film's cells were dropped for beginning to crystallise. r²SCAN relaxed the cells to zero pressure, though a cube keeps a shear stress, mostly of 1 to 2 GPa, and aged them: it put a vacancy (neutral, and +2) or a proton at each O, or a hydride beside each metal atom, relaxed, undid that and relaxed again, and kept forms that were over 0.04 eV lower with no O–O or metal–metal bond. A wider search can still find lower ones. A sputtered or ALD film isn't made so, and its structure may differ.", "known_errors": "A random sample of defects was repeated, across some tens of amorphous oxides of In or Sn with various other cations. At the same structures, 55 r²SCAN barriers differed in VASP by 0.04 eV (root mean square; 5% of their mean). Against the RPA at the same structures, 227 barriers differed by 14% of their mean in r²SCAN, 8% in HSE06, 7% in DD-PBE0 and 18% in HISS (root mean squares). On average r²SCAN's were 7% lower, and HISS's 7% higher. The following tests are of the same methods in amorphous In–Ga–Zn oxides, and not in this film. At 34 sites r²SCAN's search was repeated with twice the effort and another seed. Of their 50 lowest barriers, 37 stayed within 0.05 eV. The rest moved by a median of 24%, and three several-fold, mostly as the defect began in another form. At the full cutoff and with opposite finite differences, 12 hops' r²SCAN prefactors moved by 0.08 of a decade (root mean square; 20%), but the harmonic approximation itself wasn't tested. Converged again in cells eight times as large, in r²SCAN at the lower cutoff, 61 barriers moved by 0.10 eV (root mean square; 12% of their mean), and most where the defect rearranges the film widely. Nine more had saddles whose filled level lay over r²SCAN's conduction edge or within 0.3 eV of it, and at least four of those ionised. Even with their electrons kept at the defect, the nine fell by 25% on average (17% in HSE06 at those structures), and two by over 75%. ", "lab_check": "Nothing that this method gives for defects in this film has been checked against measurements. Against six measured amorphous oxides with Sn or Mg, HSE06's gaps were on average 31% too narrow, and HISS's and DD-PBE0's 12 and 15% off (root mean squares). What follows is of the same method in oxides of In, Ga and Zn alone. We found no measurement of single hops in a film, or of H⁻'s, so only H⁺'s long-range diffusion was tested. For H⁺ in crystalline In₂O₃, HSE06's diffusivity at 450 °C was 6 times the measured one, within our bar of 30 times, but its activation energy was 44% (0.21 eV) too high, which misses our bar of 25%. In amorphous InGaZnO₄, HSE06's diffusivity (a geometric mean of eight cells) was off from four measured ones by a factor of 12 (from the logarithms' root mean square), within the bar of 30, being about 12 times too low at 100 °C and 19 times too high at 400. Its activation energy was 54% (0.44 eV) over the slope through those four, which misses the bar of 25%, and the other methods' were 46 to 68% over. The search was widened after the first comparison, in which HSE06 had a factor of 14 and 61%. The four are from one study, by way of a later paper's figure, of films rich in H whose ratio we took to be 1:1:1, and don't lie on one line: deuterium's slope up to 200 °C is 0.89 eV, and H's from 300 °C is 1.29. In crystalline ZnO, where we set no bar as measured slopes disagree, HSE06's diffusivity at 300 °C was about 85 times two measured ones, which traps may lower. Models of films' anneals and transistors' drift that were built on like calculations have missed their tests against measurements.", "cell": {"atoms": "In50 Sc10 O90", "side_Å": 12.56, "film's_density_g/cm³": 6.45}, "site": "cell 5, site 82, an O that was chosen at random, apart from its cell's others", "charges": [{"charge": "+1", "start": {"hydrogen_is": "a hydroxyl", "hydrogen": [{"nearest_O_Å": 0.977, "next_O_Å": 2.14, "between_those_O_Å": 3.04, "nearest_O's_metals": "In at 2.17 Å (5 O), In at 2.25 Å (6 O), Sc at 2.39 Å (7 O)", "Bader_charge_e": 0.6}]}, "search": "16 relaxations at neighbouring places, 18 NEBs and 16 saddles", "hops": [{"hop": "the proton moves to another O", "saddles_on_the_way": 1, "H_moves_Å": [0.95], "film's_change": {"furthest_move": "O by 0.22 Å"}, "saddle": {"its_unstable_mode_moves_most": "H", "hydrogen": [{"nearest_O_Å": 1.236, "next_O_Å": 1.27, "between_those_O_Å": 2.5, "nearest_O's_metals": "In at 2.10 Å (5 O), Sc at 2.16 Å (6 O), Sc at 2.28 Å (6 O)", "Bader_charge_e": 0.61}], "atoms_within_3.5_Å_of_the_moving_H_xyz": "H 0.00 0.00 0.00; O -0.21 0.77 0.95; O 0.13 -0.92 -0.86; In -1.96 -1.61 -0.76; O -2.09 -1.03 1.27; Sc 0.14 -0.50 2.66; O -2.38 0.74 -1.08; In 0.82 2.55 0.52; O 0.90 -2.21 1.60; Sc -2.47 1.01 1.13; O 0.12 2.76 -1.41; Sc 1.34 -2.83 -0.27; In 0.25 -0.91 -3.01; O 2.76 1.62 -0.02", "imaginary_wavenumber_cm⁻¹": 1143}, "end": {"hydrogen_is": "a hydroxyl", "hydrogen": [{"nearest_O_Å": 0.994, "next_O_Å": 1.88, "between_those_O_Å": 2.87, "nearest_O's_metals": "In at 2.13 Å (5 O), Sc at 2.22 Å (6 O), Sc at 2.32 Å (6 O)", "Bader_charge_e": 0.61}]}, "end_over_the_start_eV": {"r²SCAN": 0.19, "HSE06": 0.13, "DD-PBE0": 0.14, "HISS": 0.11, "HSE06, relaxed": 0.13}, "barrier_eV": {"r²SCAN": 0.41, "HSE06": 0.43, "DD-PBE0": 0.43, "HISS": 0.51, "HSE06, relaxed": 0.43}, "barrier's_range_across_methods": {"eV": 0.1, "percent_of_their_mean": 24}, "repeats": [{"method": "Exact exchange with RPA correlation in our DFT code, on r²SCAN's orbitals, with a screening cutoff of 200 eV and at the same k-point and structures. The program warns of so coarse a mesh, but in one InGaZnO₄ cell a 2×2×2 one moved a level and two barriers by under 0.01 eV (about 1% of a barrier).", "barrier_eV": 0.49}], "zero-point_change_eV": -0.13, "rates": {"100 °C": {"prefactor_THz": 740.0, "log10_of_the_rate_per_second": {"r²SCAN": 9.3, "HSE06": 9.1, "DD-PBE0": 9.0, "HISS": 7.9, "HSE06, relaxed": 9.0}, "range_in_decades": 1.4, "H's_rate_over_D's": 4.7}, "250 °C": {"prefactor_THz": 190.0, "log10_of_the_rate_per_second": {"r²SCAN": 10.3, "HSE06": 10.1, "DD-PBE0": 10.1, "HISS": 9.3, "HSE06, relaxed": 10.1}, "range_in_decades": 1.0, "H's_rate_over_D's": 3.1}, "400 °C": {"prefactor_THz": 94.0, "log10_of_the_rate_per_second": {"r²SCAN": 10.9, "HSE06": 10.8, "DD-PBE0": 10.7, "HISS": 10.1, "HSE06, relaxed": 10.7}, "range_in_decades": 0.8, "H's_rate_over_D's": 2.4}}}, {"hop": "the proton moves to another O", "saddles_on_the_way": 1, "H_moves_Å": [1.79], "film's_change": {"furthest_move": "O by 0.76 Å", "move_over_0.5_Å": "1 O", "bonds_broken": "1 In–O"}, "saddle": {"its_unstable_mode_moves_most": "H", "hydrogen": [{"nearest_O_Å": 1.209, "next_O_Å": 1.25, "between_those_O_Å": 2.41, "nearest_O's_metals": "In at 2.16 Å (6 O), In at 2.17 Å (5 O), Sc at 2.27 Å (7 O)", "Bader_charge_e": 0.6}], "atoms_within_3.5_Å_of_the_moving_H_xyz": "H 0.00 0.00 0.00; O -0.30 0.09 -1.17; O 0.38 -0.55 1.06; Sc 0.99 -1.73 -0.74; In -2.45 -0.01 -1.01; Sc -0.32 1.13 2.41; O -2.51 0.54 1.05; O 2.70 -0.34 -0.69; O -0.81 2.63 1.12; In 2.68 -0.58 1.50; O -0.45 -2.60 -1.79; O 1.80 1.09 2.52; In -0.34 -2.16 2.51; In -0.15 0.47 -3.30", "imaginary_wavenumber_cm⁻¹": 1052}, "end": {"hydrogen_is": "a hydroxyl", "hydrogen": [{"nearest_O_Å": 0.988, "next_O_Å": 1.76, "between_those_O_Å": 2.62, "nearest_O's_metals": "Sc at 2.29 Å (6 O), In at 2.29 Å (6 O), Sc at 2.35 Å (5 O), In at 2.39 Å (6 O)", "Bader_charge_e": 0.6}]}, "end_over_the_start_eV": {"r²SCAN": 0.58, "HSE06": 0.54, "DD-PBE0": 0.54, "HISS": 0.49}, "barrier_eV": {"r²SCAN": 0.8, "HSE06": 0.84, "DD-PBE0": 0.85, "HISS": 0.91, "HSE06, relaxed": 0.85}, "barrier's_range_across_methods": {"eV": 0.11, "percent_of_their_mean": 13}, "zero-point_change_eV": -0.13, "rates": {"100 °C": {"prefactor_THz": 180.0, "log10_of_the_rate_per_second": {"r²SCAN": 3.5, "HSE06": 2.9, "DD-PBE0": 2.8, "HISS": 2.0, "HSE06, relaxed": 2.8}, "range_in_decades": 1.5, "H's_rate_over_D's": 4.7}, "250 °C": {"prefactor_THz": 48.0, "log10_of_the_rate_per_second": {"r²SCAN": 6.0, "HSE06": 5.6, "DD-PBE0": 5.5, "HISS": 4.9, "HSE06, relaxed": 5.5}, "range_in_decades": 1.0, "H's_rate_over_D's": 3.1}, "400 °C": {"prefactor_THz": 24.0, "log10_of_the_rate_per_second": {"r²SCAN": 7.4, "HSE06": 7.1, "DD-PBE0": 7.1, "HISS": 6.6, "HSE06, relaxed": 7.1}, "range_in_decades": 0.8, "H's_rate_over_D's": 2.4}}, "notes": ["At the end, relaxing in HSE06 led to another structure, with a move of 0.9 Å, so that has no value."]}, {"hop": "the proton moves to another O", "saddles_on_the_way": 1, "H_moves_Å": [1.6], "film's_change": {"furthest_move": "O by 0.76 Å", "move_over_0.5_Å": "2 O", "bonds_broken": "1 In–O and 1 Sc–O"}, "saddle": {"its_unstable_mode_moves_most": "H", "hydrogen": [{"nearest_O_Å": 1.209, "next_O_Å": 1.25, "between_those_O_Å": 2.39, "nearest_O's_metals": "In at 2.11 Å (5 O), In at 2.17 Å (6 O), Sc at 2.29 Å (7 O)", "Bader_charge_e": 0.61}], "atoms_within_3.5_Å_of_the_moving_H_xyz": "H 0.00 0.00 0.00; O -1.07 -0.24 -0.50; O 1.18 -0.26 0.31; Sc 0.02 -2.13 0.20; O -0.45 -1.24 2.12; In 2.18 1.18 -0.75; In -1.02 0.03 -2.59; O 1.17 0.49 -2.50; In 1.73 -1.03 2.39; O 1.43 2.75 0.54; In -3.21 -0.45 -0.19; O -1.67 2.13 1.94; O -1.39 -2.94 -0.92; Sc -1.21 0.55 3.16; O 1.30 -2.82 -1.51", "imaginary_wavenumber_cm⁻¹": 1000}, "end": {"hydrogen_is": "a hydroxyl", "hydrogen": [{"nearest_O_Å": 0.991, "next_O_Å": 1.77, "between_those_O_Å": 2.58, "nearest_O's_metals": "In at 2.08 Å (5 O), Sc at 2.30 Å (7 O), In at 2.31 Å (6 O)", "Bader_charge_e": 0.61}]}, "end_over_the_start_eV": {"r²SCAN": 0.72, "HSE06": 0.66, "DD-PBE0": 0.67, "HISS": 0.63, "HSE06, relaxed": 0.66}, "barrier_eV": {"r²SCAN": 0.91, "HSE06": 0.88, "DD-PBE0": 0.89, "HISS": 0.92, "HSE06, relaxed": 0.89}, "barrier's_range_across_methods": {"eV": 0.03, "percent_of_their_mean": 4}, "zero-point_change_eV": -0.1, "rates": {"100 °C": {"prefactor_THz": 52.0, "log10_of_the_rate_per_second": {"r²SCAN": 1.4, "HSE06": 1.8, "DD-PBE0": 1.7, "HISS": 1.3, "HSE06, relaxed": 1.8}, "range_in_decades": 0.4, "H's_rate_over_D's": 4.5}, "250 °C": {"prefactor_THz": 16.0, "log10_of_the_rate_per_second": {"r²SCAN": 4.4, "HSE06": 4.7, "DD-PBE0": 4.6, "HISS": 4.4, "HSE06, relaxed": 4.7}, "range_in_decades": 0.3, "H's_rate_over_D's": 3.0}, "400 °C": {"prefactor_THz": 8.7, "log10_of_the_rate_per_second": {"r²SCAN": 6.1, "HSE06": 6.3, "DD-PBE0": 6.3, "HISS": 6.1, "HSE06, relaxed": 6.3}, "range_in_decades": 0.2, "H's_rate_over_D's": 2.4}}}]}, {"charge": "−1", "start": {"hydrogen_is": "H on metal", "hydrogen": [{"nearest_O_Å": 2.677, "its_metals": "In at 1.80 Å (4 O), In at 2.34 Å (6 O)", "Bader_charge_e": -0.42}]}, "search": "43 relaxations at neighbouring places, 16 NEBs and 21 saddles", "ionising": "It can give electrons to the conduction band, as it becomes a hydroxyl. In r²SCAN the lowest such way found has its top 0.90 eV over the start. That is only an upper bound, and has no rate, since the band lies well over its true edge at this k-point.", "hops": [{"hop": "H moves among the metals", "saddles_on_the_way": 2, "H_moves_Å": [2.96], "film's_change": {"furthest_move": "O by 1.96 Å", "move_over_0.5_Å": "5 O and 1 Sc", "bonds_broken": "10 In–O and 1 Sc–O", "bonds_made": "3 In–O"}, "saddle": {"its_unstable_mode_moves_most": "H", "hydrogen": [{"nearest_O_Å": 2.213, "its_metals": "In at 1.96 Å (5 O), In at 2.12 Å (4 O), In at 2.15 Å (5 O)", "Bader_charge_e": -0.45}], "atoms_within_3.5_Å_of_the_moving_H_xyz": "H 0.00 0.00 0.00; In -1.51 -0.20 -1.23; In -0.01 1.95 0.83; In 1.85 -1.06 0.22; O 0.01 -2.15 0.51; O -1.01 1.86 -0.98; O 2.16 0.73 -0.84; O -0.75 0.53 2.35; O -0.26 -0.16 -3.05; O -3.12 -0.36 0.18; In -0.20 -1.79 2.60; O 1.91 -1.35 2.29; In 1.66 0.65 -2.87; Sc -2.67 0.17 2.12; O -1.61 -2.42 -1.92", "imaginary_wavenumber_cm⁻¹": 90}, "end": {"hydrogen_is": "H on metal", "hydrogen": [{"nearest_O_Å": 2.273, "its_metals": "In at 1.83 Å (5 O), In at 2.05 Å (5 O)", "Bader_charge_e": -0.44}]}, "end_over_the_start_eV": {"r²SCAN": 0.7, "HSE06": 0.61, "DD-PBE0": 0.61, "HISS": 0.58, "HSE06, relaxed": 0.6}, "barrier_eV": {"r²SCAN": 0.89, "HSE06": 0.79, "DD-PBE0": 0.8, "HISS": 0.82, "HSE06, relaxed": 0.79}, "barrier's_range_across_methods": {"eV": 0.1, "percent_of_their_mean": 12}, "repeats": [{"method": "Exact exchange with RPA correlation in our DFT code, on r²SCAN's orbitals, with a screening cutoff of 200 eV and at the same k-point and structures. The program warns of so coarse a mesh, but in one InGaZnO₄ cell a 2×2×2 one moved a level and two barriers by under 0.01 eV (about 1% of a barrier).", "barrier_eV": 0.89}], "zero-point_change_eV": 0.02, "rates": {"100 °C": {"prefactor_THz": 0.68, "log10_of_the_rate_per_second": {"r²SCAN": -0.1, "HSE06": 1.1, "DD-PBE0": 1.0, "HISS": 0.8, "HSE06, relaxed": 1.2}, "range_in_decades": 1.3, "H's_rate_over_D's": 1.1}, "250 °C": {"prefactor_THz": 0.73, "log10_of_the_rate_per_second": {"r²SCAN": 3.3, "HSE06": 4.2, "DD-PBE0": 4.1, "HISS": 4.0, "HSE06, relaxed": 4.3}, "range_in_decades": 0.9, "H's_rate_over_D's": 1.1}, "400 °C": {"prefactor_THz": 0.75, "log10_of_the_rate_per_second": {"r²SCAN": 5.2, "HSE06": 5.9, "DD-PBE0": 5.9, "HISS": 5.7, "HSE06, relaxed": 6.0}, "range_in_decades": 0.7, "H's_rate_over_D's": 1.1}}}, {"hop": "from H on metal to a hydroxyl", "saddles_on_the_way": 1, "H_moves_Å": [2.35], "film's_change": {"furthest_move": "O by 0.60 Å", "move_over_0.5_Å": "1 O", "bonds_broken": "2 In–O"}, "saddle": {"its_unstable_mode_moves_most": "H", "hydrogen": [{"nearest_O_Å": 1.342, "next_O_Å": 2.64, "between_those_O_Å": 3.18, "nearest_O's_metals": "Sc at 2.06 Å (7 O), In at 2.20 Å (6 O), In at 2.28 Å (6 O), In at 2.60 Å (6 O)", "its_metals": "In at 1.90 Å (4 O), In at 2.24 Å (6 O), Sc at 2.46 Å (7 O)", "Bader_charge_e": -0.01}], "atoms_within_3.5_Å_of_the_moving_H_xyz": "H 0.00 0.00 0.00; O -0.24 -1.30 0.22; In 0.29 1.10 -1.53; In -2.10 0.46 0.62; Sc 1.51 -1.45 1.29; O -2.03 0.61 -1.57; O 0.93 -0.71 -2.61; In 0.41 -2.48 -1.53; O 0.93 -0.24 2.94; O -2.75 -1.66 0.40; O 2.57 -1.83 -0.73; O 3.09 0.10 1.11; O 2.53 1.46 -1.53; In -1.36 -2.84 1.48", "imaginary_wavenumber_cm⁻¹": 1261}, "end": {"hydrogen_is": "a hydroxyl", "hydrogen": [{"nearest_O_Å": 0.979, "next_O_Å": 2.39, "between_those_O_Å": 2.55, "nearest_O's_metals": "Sc at 2.09 Å (7 O), In at 2.13 Å (5 O), In at 2.26 Å (6 O)", "Bader_charge_e": 0.47}], "trapped_electrons": {"of_the_highest_filled_level": "In with 4 O has 19% (and gains 0.63 e), In with 5 O has 11% (and gains 0.40 e)", "closest_of_those_metals": "In–In at 3.07 Å, against 3.26 in the perfect film"}}, "end_over_the_start_eV": {"r²SCAN": 0.81, "HSE06": 0.7, "DD-PBE0": 0.71, "HISS": 0.83, "HSE06, relaxed": 0.7}, "barrier_eV": {"r²SCAN": 1.29, "HSE06": 1.29, "DD-PBE0": 1.31, "HISS": 1.47, "HSE06, relaxed": 1.29}, "barrier's_range_across_methods": {"eV": 0.19, "percent_of_their_mean": 14}, "zero-point_change_eV": -0.04, "rates": {"100 °C": {"prefactor_THz": 120.0, "log10_of_the_rate_per_second": {"r²SCAN": -3.3, "HSE06": -3.4, "DD-PBE0": -3.6, "HISS": -5.8, "HSE06, relaxed": -3.3}, "range_in_decades": 2.5, "H's_rate_over_D's": 3.4}, "250 °C": {"prefactor_THz": 45.0, "log10_of_the_rate_per_second": {"r²SCAN": 1.3, "HSE06": 1.2, "DD-PBE0": 1.1, "HISS": -0.5, "HSE06, relaxed": 1.3}, "range_in_decades": 1.8, "H's_rate_over_D's": 2.1}, "400 °C": {"prefactor_THz": 32.0, "log10_of_the_rate_per_second": {"r²SCAN": 3.9, "HSE06": 3.8, "DD-PBE0": 3.7, "HISS": 2.5, "HSE06, relaxed": 3.9}, "range_in_decades": 1.4, "H's_rate_over_D's": 1.7}}}], "notes": ["It also shifts to and from a neighbouring place, over less than 0.2 eV and with too low a barrier back to count as a hop."]}], "note_on_the_runs": "A run of rough relaxations has up to four, with the time of all and the steps of the longest.", "run_times": ["rough r²SCAN relaxations of a search, in our DFT code, 16 runs (151 atoms): 150 to 1,800 s each on 4 vCPUs (AMD EPYC, Intel Xeon).", "rough r²SCAN bands, with their saddles and descents, in our DFT code, 34 runs (151 atoms): 212 to 4,857 s each on 4 vCPUs (AMD EPYC, Intel Xeon).", "r²SCAN saddle search and single point, in our DFT code, 6 runs (151 atoms): 234 to 721 s each on 8 vCPUs (AMD EPYC, Intel Xeon).", "single points in HSE06, DD-PBE0, HISS, with the search for lower states, in our DFT code, 10 runs (151 atoms): 636 to 1,034 s each on 16 vCPUs (AMD EPYC, Intel Xeon).", "HSE06 saddle search and single point, in our DFT code, 5 runs (151 atoms): 565 to 875 s each on 16 vCPUs (AMD EPYC, Intel Xeon).", "r²SCAN relaxation and single point, in our DFT code, 5 runs (151 atoms): 179 to 377 s each on 8 vCPUs (AMD EPYC, Intel Xeon).", "HSE06 relaxation and single point, in our DFT code, 5 runs (151 atoms): 393 to 766 s each on 16 vCPUs (AMD EPYC).", "the whole cell's rough r²SCAN force constants, by finite differences, in our DFT code, 7 runs (151 atoms): 157 to 205 s each on one H100.", "single point with r²SCAN, then the RPA, in our DFT code, 4 runs (151 atoms): 78 to 82 s each on one H100."]}